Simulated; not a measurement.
{"formula": "RbThSe2F", "space_group": "P2_1/m", "property": "barrier to an ion's migration", "of": {"ion": "F", "charge": -1, "mechanism": "interstitial", "path": "the easiest"}, "method": {"name": "r²SCAN+rVV10 in a supercell, on paths from nudged elastic bands in the learned potential PET-MAD", "program": "The DFT code, with UPET 0.3.1 and ASE 3.30 for the paths", "known_error": "For insulators' own interstitials we have compared only four barriers with measurements, and plain r²SCAN was 0.2 to 0.4 eV too low for F in three fluorites, and 0.06 for Ag in AgBr."}, "notes": ["The barrier is the least energy, above the lowest form of one isolated interstitial, at which the hops that were found join into an endless path. The energy to make the interstitial, its binding to other defects, and zero-point motion are left out.", "The supercell has 60 atoms and repeats every 10.3 Å, with the crystal's lattice held. The interstitial is made by adding F⁻, against a uniform background charge, so no polaron goes with it.", "The potential's own figures, the hops' lengths and the size corrections come from structures that the learned potential PET-MAD relaxed and DFT didn't. The potential was trained on r²SCAN, and has no notion of charge.", "Each energy has its own size correction, for the strain between the defect and its periodic copies, which the potential finds in a cell of 240 atoms.", "The limiting hop is that of DFT's path, and needn't be the one that sets the potential's own barrier.", "The search follows a limited number of forms and hops, and can miss a lower path.", "Fixed settings of the search for hops, unless a run says otherwise: BFGS relaxes the defect's forms to 0.015 eV/Å or for 150 steps, whichever comes first. Each hop is first relaxed halfway along, in up to 5 of the roomiest ways past the atoms in between. Only hops that may bear on a barrier, and a few more, get a band, by one of those ways. Another way gets one only if its middle lies below that band's top, so a lower way can be missed. A band starts with 5 to 9 images between its ends, and has springs of 1 eV/Å² and the improved tangent. FIRE moves it to 0.3 eV/Å or for 25 steps, and then, with its top image climbing and looser limits for the others, to 0.04 eV/Å or for 80 steps. A band that passes a resting place is split there. A top image that hasn't settled is then moved on its own, by BFGS. A hop is given up if its ends relax to other places, if over 0.12 eV/Å is left on its top image, or if an atom jumps over 2.2 Å between images. In a larger cell BFGS relaxes each form and saddle to 0.01 eV/Å or for 110 steps, with a saddle kept from moving along its unstable mode, or along its band if none is found. It counts as lost there if its fastest atom's distance to one of its 4 nearest neighbours changes by over 0.3 Å. Any band still running 120 minutes into the search is stopped, and so is any relaxation at 180 minutes.", "Fixed settings of the denser bands in PET-MAD: up to 12 hops that still have no saddle, and may decide the easiest path or the barrier that was asked for, get such bands from two starts, and keep the lower. Those have 7 to 35 images between their ends, whatever number the run has set, and springs of 5 eV/Å². FIRE moves them whole for up to 250 steps, and only then do their top images climb, by BFGS. They are given up 220 minutes into the search, and in this potential the search's other two limits on time are 180 minutes longer than usual.", "Fixed settings of DFT's correction of a hop: it takes up to 10 quasi-Newton steps, which start from the potential's force constants and move no atom over 0.2 Å. They end once the next is predicted to change the energy by under 0.02 eV, or 0.06 after the last that is allowed, and that change is added. A saddle whose first forces reach 0.15 eV/Å (rms) is also tested by a step off it, if any step is left.", "The values leave out spin–orbit coupling.", "The remaining notes are on the crystal's structure and ground state.", "The gap in r²SCAN+rVV10 is typically 20 to 30% too narrow, by our tests."], "caution": "Some of these results are doubtful; see the notes after them.", "structure": {"cell": {"a": 7.89, "b": 4.332, "c": 9.403, "beta": 107.57}, "sites": [["Rb", "2e", 0.2068, 0.25, 0.3034], ["Th", "2e", 0.3086, 0.25, 0.8155], ["Se", "2e", 0.6803, 0.25, 0.3816], ["Se", "2e", 0.6977, 0.25, 0.9685], ["F", "2e", 0.0221, 0.25, 0.7573]], "relaxed_in": "r²SCAN+rVV10", "starting_structure": "a calculated one from the Alexandria database"}, "values": {"barrier_eV": 0.53, "path_crosses_the_crystal": "along b", "hops_calculated_in_DFT": [{"between": "form B and form D", "atoms_move_by_Å": [2.63, 0.88], "saddle_above_the_lowest_form_eV": 0.53}, {"between": "form A and form C", "length_Å": 2.96, "saddle_above_the_lowest_form_eV": 0.55}, {"between": "form D and form D", "atoms_move_by_Å": [2.27, 2.27], "saddle_above_the_lowest_form_eV": 0.56}], "energy_above_the_lowest_form_eV": {"form A": 0.0, "form B": 0.17}, "neighbours_of_the_ion_that_moves_farthest": {"at_the_limiting_saddle": "1 Th at 2.17 Å and 1 Rb at 2.56 Å", "nearest_other_atom_there": "F at 2.53 Å", "nearest_Th_there_had_they_not_moved": "2.47 Å"}, "size_correction_in_the_barrier_eV": 0.01, "by_the_learned_potential_alone": {"barrier_eV": 0.49, "energies_along_the_limiting_hop_without_size_correction_eV": [0.08, 0.14, 0.27, 0.42, 0.5, 0.37, 0.29], "limiting_hop_bows_by_Å": 0.3}}, "ground_state": {"method": "r²SCAN+rVV10", "program": "dft", "energy_above_hull_meV_per_atom": 38, "magnetic_order": "none"}, "notes_on_the_results": {"notes": ["As the potential relaxes it, without DFT, the interstitial can rest in several forms. Form A is at (0.53, 0.25, 0.66), with 1 Th at 2.22 Å, 2 Rb at 2.80 Å and 4 Se at 3.04 to 3.30 Å. Form B, which is 0.11 eV higher, is a pair of F atoms 2.64 Å apart, in place of one on a site of F. Form C, which is 0.21 eV higher, is at (0.47, 0.25, 0.13), with 3 Th at 2.54 Å, 4 Se at 2.87 to 2.95 Å and 1 Rb at 2.94 Å. Form D, which is 0.27 eV higher, is at (0.90, 0.25, 0.25), with 2 Th at 2.41 Å, 1 Rb at 2.60 Å, 2 Se at 2.88 Å and 2 F at 2.56 Å.", "The search found no way from form A onto the endless path that is as low as the path itself, whose forms lie about 0.2 eV or more above that one. That difference is part of the barrier, which therefore suits interstitials that have had time to settle among their forms. One that is already on the path moves more easily.", "On the potential's interstitial and saddle, r²SCAN+rVV10 found forces of 0.11 eV/Å (rms). Relaxing them in r²SCAN+rVV10 moved atoms by up to 0.13 Å. That took 1 step for the interstitial and 1 step for the saddle.", "Of 32 candidate hops, the potential has a finished band for 23. The search dropped 8 of the 32 beforehand, for lying over about 5 eV halfway or for sliding to another resting place. With no correction for the cell's size, it has the limiting hop's top at 0.50 eV. The lowest hops that this calculation left to the potential are one from form A to form B, in which 2 atoms move together, by 3.47 and 0.88 Å, with its top at 0.93 eV; one from form B to form C, in which 2 atoms move together, by 3.70 and 1.77 Å, at 0.96 eV; one from form C to form C, of 3.34 Å, at 1.15 eV. Those with no finished band include one from form B to form D, in which 2 atoms move, by 4.18 and 1.77 Å, whose roughly relaxed middle lies at 0.95 eV (though its saddle is probably over 1.18).", "By the potential alone, on structures that it relaxed and with its size corrections, joining hops into one network in the (1 0 −1) plane takes 0.71 eV more than its own easiest path.", "Joining hops into one network in all three directions takes 1.39 eV without a size correction, by a calculation that rests partly on structures which only the potential relaxed. As the potential relaxes it, the path of the 1.39 eV hop bows 2.3 Å, so there may be other ways between its ends, which weren't followed.", "To the potential this lattice is squeezed, with a mean pressure of 0.8 GPa, which can shift its own values.", "In the supercell the potential has 0.51 eV for the saddle that limits its own easiest path, and on the same structures, with no atom moved, a second potential, PET-OMat, has 0.53 eV."]}, "run_times": {"this_property": ["The learned potential PET-MAD, relaxations and nudged elastic bands for an interstitial's hops, then single points of the smaller cell in PET-OMat (61 atoms, at least 23 paths, minima and saddles relaxed again with 241 atoms): 38 min on 16 vCPUs (Intel Xeon).", "The learned potential PET-MAD, finite-difference Hessian to precondition DFT's steps, 5 runs (61 atoms): 42 to 50 s each on 4 vCPUs (AMD EPYC), summing to 3.8 min.", "r²SCAN+rVV10 single point, 10 runs (61 atoms, 1 k-point, charged cell): 49 to 81 s each on 4 vCPUs (Intel Xeon), summing to 10 min.", "Together these used 11 vCPU-hours."]}}